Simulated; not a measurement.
{"conductor": "Ta (bcc)", "space_group": "Im-3m (229)", "shape": "a free-standing (100) film", "atoms_in_the_bare_cut's_repeat": "Ta11", "nominal_thickness_nm_at_r²SCAN's_lattice": 1.82, "series": ["The (100) films of Ta (bcc)", "Conductors' bare films of about 1.8 nm in thickness"], "about": "The ballistic conductance counts the channels that are open along the current, with the atoms at rest. It's the most that this perfect periodic structure could pass, with ideal contacts, and isn't a resistivity: a real line conducts far less once it's longer than a mean free path, and roughness can scatter its surface's states most.", "method": "Plane-wave PAW DFT in VASP, in r²SCAN, PBEsol, RPBE and PBEsol+SOC, at 450 eV, with the datasets Ta_pv, about 15 Å of vacuum and no dipole correction. The structure is r²SCAN's, and in PBEsol and RPBE it's scaled evenly to that method's own bulk volume, without being relaxed again. PBEsol+SOC adds spin–orbit coupling to PBEsol's converged potential, without further self-consistency. The self-consistent run, which gives the work function, has a Gaussian smearing of 0.06 eV, and k-points that span 60 Å or more. In its fixed potential we took the bands and their slopes at 889 k-points in r²SCAN, on a mesh that is 3 times as fine near the Fermi level. Our own script then continued each level linearly across its cell of that mesh, found the chemical potential at 300 K, and averaged the number of open channels over the electrons' energies. The bulk's values are calculated likewise, along the same direction. The nominal thickness is that of a layer that holds the conductor's atoms at the bulk's mean volume for an atom. The excess energy is at 0 K, over as much of the bulk crystal as its atoms make. 1 fΩ m² is 10⁻¹⁵ Ω m², and one quantum is 77.5 µS.", "structure_found_by": "It's a flat cut through the crystal. It keeps r²SCAN's bulk lattice along its plane, in the shortest repeat. PBEsol relaxed all its atoms, both as cut and from a shaken start with no symmetry. The shaken one ended no lower, to within 5 meV, so r²SCAN then relaxed the other. Longer repeats and other packings weren't searched, so it needn't be the lowest form, and a real film might reconstruct or break up. r²SCAN's relaxation has 0.1 eV of smearing, and k-points that span 40 Å or more. With those it also tried a start with parallel moments and one with mixed signs. No moment of 0.1 μB stayed that lowers the cell by 3 meV, so the final runs start with no spin.", "tests": "Our sums gave free electrons' exact conductance within 1% in one, two and three dimensions, but they can miscount at a node or a small gap, usually upwards, unless the mesh there is very fine. Several metals' bulk conductances are within about 1% of those that a second code, our DFT code, gave by another method, and CoSi's and CuAl2's within 3%. A finer mesh moved most tested bulks' by at most about 1%. In seven films, of Cu, Ru, Mo, NiAl, MoP, CoSi and NbAs, a cutoff of 600 eV, 5 Å more vacuum, denser k-points or a finer mesh for the bands moved r²SCAN's conductance by at most 1.1%, its excess energy by 0.4% and its work function by 0.03 eV (0.7%). ", "lab_check": "The conductance hasn't been checked against measurements. The work functions missed our check, on 24 clean faces of ten elements, in films of 1.5 nm or more, against Derry, Kern and Worth's recommended values (as arXiv:1902.07811 quotes them). On average r²SCAN's were 0.28 eV (5.9%) off, PBEsol's 0.20 eV (4.2%) and RPBE's 0.41 eV (8.7%), mostly too low, where our mark was 5%. Their changes between faces were 38 to 43% off, against a mark of 35%, though about 89% had the right sign.", "results": {"r²SCAN": {"ballistic_conductance_along": {"[001]": {"in_quanta_of_2e2_over_h_per_nm_of_width": 28.2, "per_area_of_the_cross_section_per_fOhm_m2": 1.2, "the_bulk's_per_fOhm_m2": 1.76, "over_the_bulk's": 0.681, "quanta_with_the_chemical_potential_shifted_by_eV": {"-0.2": 34.2, "-0.1": 32.6, "+0.1": 24.7, "+0.2": 22.9}, "conductivity_over_the_bulk's_if_all_states_had_one_lifetime": 0.562}, "[011]": {"in_quanta_of_2e2_over_h_per_nm_of_width": 27.0, "per_area_of_the_cross_section_per_fOhm_m2": 1.15, "the_bulk's_per_fOhm_m2": 1.7, "over_the_bulk's": 0.676, "quanta_with_the_chemical_potential_shifted_by_eV": {"-0.2": 32.4, "-0.1": 31.3, "+0.1": 23.6, "+0.2": 22.1}, "conductivity_over_the_bulk's_if_all_states_had_one_lifetime": 0.562}}, "density_of_states_at_the_chemical_potential_per_eV_and_atom_of_the_conductor": 1.11, "the_bulk's_density_of_states": 1.22, "work_function_eV": 3.77, "excess_energy_eV_per_atom": 0.33, "excess_energy_per_nominal_surface_J_m2": 2.66}, "PBEsol": {"lengths_scaled_by": 0.992, "ballistic_conductance_along": {"[001]": {"in_quanta_of_2e2_over_h_per_nm_of_width": 28.9, "per_area_of_the_cross_section_per_fOhm_m2": 1.24, "the_bulk's_per_fOhm_m2": 1.85, "over_the_bulk's": 0.67, "quanta_with_the_chemical_potential_shifted_by_eV": {"-0.2": 34.8, "-0.1": 33.7, "+0.1": 25.0, "+0.2": 23.2}, "conductivity_over_the_bulk's_if_all_states_had_one_lifetime": 0.552}, "[011]": {"in_quanta_of_2e2_over_h_per_nm_of_width": 27.4, "per_area_of_the_cross_section_per_fOhm_m2": 1.18, "the_bulk's_per_fOhm_m2": 1.79, "over_the_bulk's": 0.656, "quanta_with_the_chemical_potential_shifted_by_eV": {"-0.2": 32.3, "-0.1": 32.0, "+0.1": 24.0, "+0.2": 22.5}, "conductivity_over_the_bulk's_if_all_states_had_one_lifetime": 0.552}}, "density_of_states_at_the_chemical_potential_per_eV_and_atom_of_the_conductor": 1.14, "the_bulk's_density_of_states": 1.26, "work_function_eV": 3.9, "excess_energy_eV_per_atom": 0.338, "excess_energy_per_nominal_surface_J_m2": 2.76}, "RPBE": {"lengths_scaled_by": 1.0092, "ballistic_conductance_along": {"[001]": {"in_quanta_of_2e2_over_h_per_nm_of_width": 28.1, "per_area_of_the_cross_section_per_fOhm_m2": 1.19, "the_bulk's_per_fOhm_m2": 1.74, "over_the_bulk's": 0.681, "quanta_with_the_chemical_potential_shifted_by_eV": {"-0.2": 34.0, "-0.1": 32.9, "+0.1": 24.3, "+0.2": 22.4}, "conductivity_over_the_bulk's_if_all_states_had_one_lifetime": 0.562}, "[011]": {"in_quanta_of_2e2_over_h_per_nm_of_width": 26.9, "per_area_of_the_cross_section_per_fOhm_m2": 1.14, "the_bulk's_per_fOhm_m2": 1.68, "over_the_bulk's": 0.675, "quanta_with_the_chemical_potential_shifted_by_eV": {"-0.2": 31.9, "-0.1": 31.5, "+0.1": 23.3, "+0.2": 21.7}, "conductivity_over_the_bulk's_if_all_states_had_one_lifetime": 0.562}}, "density_of_states_at_the_chemical_potential_per_eV_and_atom_of_the_conductor": 1.2, "the_bulk's_density_of_states": 1.33, "work_function_eV": 3.64, "excess_energy_eV_per_atom": 0.295, "excess_energy_per_nominal_surface_J_m2": 2.33}, "PBEsol+SOC": {"lengths_scaled_by": 0.992, "ballistic_conductance_along": {"[001]": {"in_quanta_of_2e2_over_h_per_nm_of_width": 28.7, "per_area_of_the_cross_section_per_fOhm_m2": 1.23, "the_bulk's_per_fOhm_m2": 1.86, "over_the_bulk's": 0.662, "quanta_with_the_chemical_potential_shifted_by_eV": {"-0.2": 34.1, "-0.1": 33.0, "+0.1": 24.8, "+0.2": 22.9}, "conductivity_over_the_bulk's_if_all_states_had_one_lifetime": 0.525}, "[011]": {"in_quanta_of_2e2_over_h_per_nm_of_width": 27.0, "per_area_of_the_cross_section_per_fOhm_m2": 1.16, "the_bulk's_per_fOhm_m2": 1.8, "over_the_bulk's": 0.643, "quanta_with_the_chemical_potential_shifted_by_eV": {"-0.2": 31.9, "-0.1": 31.2, "+0.1": 23.6, "+0.2": 22.0}, "conductivity_over_the_bulk's_if_all_states_had_one_lifetime": 0.525}}, "density_of_states_at_the_chemical_potential_per_eV_and_atom_of_the_conductor": 1.2, "the_bulk's_density_of_states": 1.3}}, "agreement_on_the_conductance_per_area": {"[001]": {"range_across_methods_as_percent_of_their_mean": 4, "it_is": "below the bulk's in every method"}, "[011]": {"range_across_methods_as_percent_of_their_mean": 3, "it_is": "below the bulk's in every method"}}, "inside_the_film": {"about": "In r²SCAN. The shares of the conductance along [001] weigh each state by its projections on the atoms' spheres, which favour d orbitals.", "layers": 11, "spacings_of_the_top_layers_in_the_bulk_and_here_A": [[1.654, 1.432], [1.654, 1.649], [1.654, 1.699]], "percent_of_the_conductance_by_layer_from_the_top": [["Ta", 7.7], ["Ta", 6.4], ["Ta", 8.2], ["Ta", 10.7], ["Ta", 11.4], ["Ta", 11.4], ["Ta", 11.4], ["Ta", 10.7], ["Ta", 8.2], ["Ta", 6.4], ["Ta", 7.7]]}, "structure_in_r²SCAN": {"repeat_A": [[3.3087, 0.0, 0.0], [0.0, 3.3087, 0.0]], "currents'_directions": {"[001]": [1.0, 0.0, 0.0], "[011]": [0.707, -0.707, 0.0]}, "atoms_A": [["Ta", 0.0, 0.0, 7.677], ["Ta", 1.654, 1.654, 9.109], ["Ta", 0.0, 0.0, 10.757], ["Ta", 1.654, 1.654, 12.457], ["Ta", 0.0, 0.0, 14.082], ["Ta", 1.654, 1.654, 15.75], ["Ta", 0.0, 0.0, 17.418], ["Ta", 1.654, 1.654, 19.043], ["Ta", 0.0, 0.0, 20.743], ["Ta", 1.654, 1.654, 22.391], ["Ta", 0.0, 0.0, 23.823]]}, "run_times": ["r²SCAN relaxation of a bulk crystal, in VASP, 2 runs (1 atoms): 11 to 31 s each on 16 vCPUs (AMD EPYC, Intel Xeon).", "r²SCAN bands of a bulk crystal, in VASP (1 atoms): 319 s on 16 vCPUs (Intel Xeon).", "PBEsol relaxation of a bulk crystal, in VASP, 2 runs (1 atoms): 5 to 12 s each on 16 vCPUs (AMD EPYC, Intel Xeon).", "PBEsol bands of a bulk crystal, in VASP (1 atoms): 77 s on 16 vCPUs (AMD EPYC).", "RPBE relaxation of a bulk crystal, in VASP, 2 runs (1 atoms): 8 to 14 s each on 16 vCPUs (AMD EPYC).", "RPBE bands of a bulk crystal, in VASP (1 atoms): 88 s on 16 vCPUs (AMD EPYC).", "PBEsol bands with spin–orbit coupling of a bulk crystal, in VASP (1 atoms): 309 s on 16 vCPUs (Intel Xeon).", "PBEsol relaxation of a film, in VASP, 2 runs (11 atoms): 354 to 1,525 s each on 16 vCPUs (AMD EPYC, Intel Xeon).", "r²SCAN relaxation of a film, in VASP (11 atoms): 1,457 s on 16 vCPUs (AMD EPYC).", "r²SCAN single point of a film, in VASP, 2 runs (11 atoms): 1,547 to 1,694 s each on 16 vCPUs (AMD EPYC).", "r²SCAN bands of a film, in VASP (11 atoms): 4,934 s on 16 vCPUs (Intel Xeon).", "r²SCAN single point of a bulk crystal, in VASP (1 atoms): 56 s on 16 vCPUs (AMD EPYC).", "PBEsol bands of a film, in VASP (11 atoms): 2,760 s on 16 vCPUs (AMD EPYC).", "PBEsol single point of a bulk crystal, in VASP (1 atoms): 28 s on 16 vCPUs (Intel Xeon).", "RPBE bands of a film, in VASP (11 atoms): 2,926 s on 16 vCPUs (AMD EPYC).", "RPBE single point of a bulk crystal, in VASP (1 atoms): 21 s on 16 vCPUs (AMD EPYC).", "PBEsol bands with spin–orbit coupling of a film, in VASP (11 atoms): 11,749 s on 16 vCPUs (Intel Xeon)."]}